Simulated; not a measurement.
{"formula": "Ti2TaIr", "space_group": "P4_2/mmc", "property": "Bader charges", "method": {"name": "r²SCAN, with Bader's analysis of the density", "program": "our DFT code", "known_error": "In our tests on over 100 crystals, our DFT code's and VASP's mean charges of an element differed by 0.01 e in the median, and by about 0.3 e at most, in perchlorates, where our DFT code's match a calculation with all the electrons."}, "notes": ["A Bader charge is not an oxidation state: in a salt it's usually smaller, and in an alloy it also counts how the atoms share the space.", "Our own script averages the atoms' charges, and gives any maximum of the density on a bond between two like atoms of a non-metal or metalloid to those atoms.", "Electrons between the atoms, as in an electride, count as an atom's unless the density has a maximum there.", "The values leave out spin–orbit coupling."], "caution": "The crystal's structure or ground state is in some doubt; see the notes after the results.", "structure": {"cell": {"a": 5.032, "c": 5.088}, "sites": [["Ti", "4j", 0.2505, 0, 0], ["Ta", "2f", 0.5, 0.5, 0.25], ["Ir", "2c", 0, 0.5, 0]], "relaxed_in": "r²SCAN", "starting_structure": "a calculated one from the Open Quantum Materials Database"}, "values": {"mean_charges_e": {"Ti": 1.07, "Ta": 0.54, "Ir": -2.68}, "mean_basin_volumes_Å3": {"Ti": 11.2, "Ta": 16.0, "Ir": 26.1}}, "ground_state": {"method": "r²SCAN", "program": "our DFT code", "energy_above_hull_meV_per_atom": 0, "magnetic_order": "antiferromagnetic", "kind_of_order_is_decided_in_this_method": false}, "notes_on_the_results": {"notes": ["The remaining notes are on the crystal's structure and ground state.", "The magnetic order is undecided, since the lowest states are too close to rank with confidence. DFT often gives a metal weak moments that the real one lacks, so this one's may not be real."]}, "run_times": {"this_property": ["Our DFT code, r²SCAN single point with Bader charges (8 atoms, 686 k-points, spin-polarised): 37 s on 16 vCPUs (AMD EPYC)."]}}